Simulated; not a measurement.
{"formula": "HgCdTe2", "space_group": "Cm", "property": "dielectric response", "method": {"name": "r²SCAN perturbation theory for the field, and r²SCAN+rVV10 finite displacements for the vibrations, at 0 K", "program": "dft", "known_error": "In our tests against measurements, in r²SCAN, electronic permittivities of main-group and closed-shell compounds were typically 4% too high (65 crystals), and static ones under 20 were 4% off (85, mostly measured at room temperature)."}, "notes": ["In our tests on crystals that have gaps under 1.5 eV and no Pb or Bi, the electronic permittivity was up to 40% off.", "The indices and the reflectance, at normal incidence, hold well below the gap and above the vibrations, and the polarisability is by Clausius and Mossotti's relation. A single permittivity is a mean over directions, and the single index and the reflectance follow from the mean electronic permittivity. The principal indices are listed lowest first, and the birefringence is their spread.", "Tensors have x along a and y in the plane of a and b, and a Born tensor is that of the atom at its site's listed position, with a row for each direction of the field. An element's sites are numbered in the structure's order.", "The listed frequencies are harmonic, at Γ and transverse, with each degenerate set given once. Stability away from Γ wasn't calculated.", "The static permittivity is for a cell that keeps its shape, so it leaves out any part from a piezoelectric strain.", "The remaining notes are on the crystal's structure and ground state.", "The ground state's two gaps alone don't show whether spin–orbit coupling has inverted the bands.", "With spin–orbit coupling a gap in r²SCAN+rVV10 is usually too narrow, unless the bands are inverted, so it needn't be nearer the real one than the gap without."], "caution": "Some of these results are doubtful; see the notes after them.", "values": {"static_permittivity": 16.2, "electronic_permittivity": 10.7, "ionic_permittivity": 5.51, "refractive_index": 3.27, "principal_refractive_indices": [3.252, 3.258, 3.299], "birefringence": 0.047, "reflectance_below_the_gap": 0.283, "electronic_polarisability_Å3_per_formula_unit": 25.3, "static_permittivity_tensor": [[16.2, 0, 0], [0, 16.9, 0], [0, 0, 15.5]], "electronic_permittivity_tensor": [[10.6, 0, 0], [0, 10.9, 0], [0, 0, 10.6]], "born_charges_e": [{"site": "Hg1", "mean": 2.86, "tensor": [[2.83, 0, 0.15], [0, 3.0, 0], [-0.11, 0, 2.75]]}, {"site": "Hg2", "mean": 2.85, "tensor": [[2.87, 0, -0.19], [0, 2.94, 0], [0.08, 0, 2.73]]}, {"site": "Cd1", "mean": 2.31, "tensor": [[2.33, 0, -0.15], [0, 2.18, 0], [0.14, 0, 2.41]]}, {"site": "Cd2", "mean": 2.31, "tensor": [[2.27, 0, 0.2], [0, 2.25, 0], [-0.11, 0, 2.41]]}, {"site": "Te1", "mean": -2.54, "tensor": [[-2.61, 0, -0.05], [0, -2.42, 0], [0.03, 0, -2.58]]}, {"site": "Te2", "mean": -2.63, "tensor": [[-2.57, 0, 0.03], [0, -2.79, 0], [0.01, 0, -2.54]]}, {"site": "Te3", "mean": -2.63, "tensor": [[-2.55, 0, 0.03], [0, -2.77, 0], [-0.05, 0, -2.58]]}, {"site": "Te4", "mean": -2.53, "tensor": [[-2.57, 0, -0.02], [0, -2.4, 0], [0.01, 0, -2.61]]}], "infrared_active_frequencies_cm-1": [17, 20, 24, 28, 34, 35, 85, 90, 97, 116, 119, 123, 124, 125, 137, 139, 142, 146, 147, 150, 151], "permittivity_that_each_adds": [0.0, 0.03, 0.51, 0.0, 0.22, 0.28, 0.16, 0.05, 0.08, 1.21, 0.91, 1.08, 0.0, 0.02, 0.15, 0.3, 0.03, 0.24, 0.05, 0.03, 0.14], "other_optical_frequencies_cm-1": [], "highest_polar_longitudinal_frequency_cm-1": 158}, "structure": {"cell": {"a": 15.299, "b": 4.614, "c": 7.979, "beta": 100.05}, "sites": [["Hg", "2a", 0, 0, 0], ["Hg", "2a", 0.25, 0, 0.7497], ["Cd", "2a", 0.5001, 0, 0.4996], ["Cd", "2a", 0.7501, 0, 0.2491], ["Te", "2a", 0.1878, 0, 0.0629], ["Te", "2a", 0.4376, 0, 0.812], ["Te", "2a", 0.6872, 0, 0.5613], ["Te", "2a", 0.9374, 0, 0.3134]], "relaxed_in": "r²SCAN+rVV10", "starting_structure": "a calculated one from the Alexandria database"}, "ground_state": {"method": "r²SCAN+rVV10", "program": "dft", "energy_above_hull_meV_per_atom": 5, "magnetic_order": "none"}, "notes_on_the_results": {"notes": ["The least direct gap is only 0.32 eV in r²SCAN, whose gaps are usually too narrow, so the electronic permittivity and the figures that follow from it may be too large. In our tests r²SCAN's ε∞ was 7% above measurement in GaAs, but 29% in Cu₂O, whose band edge has d states.", "Of the 5.51 that the ions add to the mean permittivity, 1.21 comes from the vibration at 116 cm⁻¹ (kinetic energy 67% Te and 28% Hg), 1.08 from that at 123 cm⁻¹ (66% Te, 19% Cd and 16% Hg) and 0.91 from that at 119 cm⁻¹ (73% Te and 20% Hg). The lowest vibration that adds 0.1 or more is at 24 cm⁻¹ (36% Hg, 33% Te and 31% Cd), and adds 0.51. The polar vibrations' mean frequency, weighted by what each adds and taken over inverse squares, is 58 cm⁻¹. That leaves out those under 24 cm⁻¹, which together add only 0.04.", "The lowest optical vibration's kinetic energy is 72% Hg and 27% Te, and the highest one's 64% Te and 34% Cd.", "The lowest frequency is too near zero to tell whether the crystal would distort, since for such a vibration a real one under 20 cm⁻¹ can't be told from an imaginary one.", "Spin–orbit coupling more than halves the gap in r²SCAN+rVV10, so these values, which leave it out, may be far off.", "The remaining notes are on the crystal's structure and ground state.", "In r²SCAN+rVV10, a gap as narrow as this crystal's is often half the real one, or less."]}, "run_times": {"this_property": ["r²SCAN+rVV10 finite-difference Γ-point phonons with their ground state (8 atoms, 128 k-points): 3.8 min on 16 vCPUs (AMD EPYC).", "r²SCAN DFPT permittivity and Born charges with their ground state (8 atoms, 128 k-points, 507-point k-mesh for the density and further k-points of its own for the field's response): 1.9 min on 16 vCPUs (AMD EPYC).", "Together these used 91 vCPU-minutes."]}}